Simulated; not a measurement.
{"formula": "Sr6IrCu", "space_group": "C2/m", "property": "Mössbauer parameters", "of": {"nucleus": "193Ir"}, "method": {"name": "r²SCAN+rVV10", "program": "dft", "known_error": "These runs use's own PAW data, which differ from the ground state's."}, "notes": ["Spin–orbit coupling is left out, which can move the gradients at and beside Ir. In our tests it moved some heavy elements' by next to nothing, and Bi's in Bi₂Se₃ by over half."], "values": {"sites": {"Ir": {"isomer_shift_mm_per_s": 2.92, "quadrupole_splitting_mm_per_s": 0.21, "Vzz_1e21_V_per_m2": 1.31, "asymmetry": 0.35, "Vzz_axis": "along b"}}}, "structure": {"cell": {"a": 7.43, "b": 12.898, "c": 7.416, "beta": 107.5}, "sites": [["Sr", "4i", 0.2476, 0, 0.7609], ["Sr", "8j", 0.2346, 0.1582, 0.2432], ["Ir", "2a", 0, 0, 0], ["Cu", "2d", 0, 0.5, 0.5]], "relaxed_in": "r²SCAN+rVV10", "starting_structure": "a calculated one from the Alexandria database"}, "ground_state": {"method": "r²SCAN+rVV10", "program": "dft", "energy_above_hull_meV_per_atom": 60, "magnetic_order": null}, "notes_on_the_results": {"notes": ["The parameters are for atoms at rest. Velocities are for the γ ray of 73 keV. The splitting has the sign of eQVzz, for the ground level's tabulated quadrupole moment Q of +751 mb (Stone, IAEA, INDC(NDS)-0833, 2021).", "By Löwdin's projections in the DFT code, Ir's d orbitals hold 8.37 electrons, and dxy + dx²−y² − (dxz + dyz)/2 − dz² is +0.01, with z along the axis of Vzz. These counts move charge from anions to cations, so they compare only between sites with like neighbours, and to about 0.03 electron. A positive imbalance makes Vzz more positive, but uneven p orbitals, which aren't counted, often outweigh it.", "The isomer shift is against Ir metal, from the density at the nucleus by a straight line that is fitted to the measured shifts of 7 sites. So few sites make the known error itself unsure, and five of them are complex ions, which we calculated in salts of our own choice."]}, "run_times": {"this_property": ["r²SCAN+rVV10 single point with electric field gradients (8 atoms, 11×11×11 k-mesh): 53 s on 16 vCPUs (Intel Xeon).", "r²SCAN+rVV10 single point with electric field gradients on a coarser k-mesh as a check (8 atoms, 576 k-points): 89 s on 4 vCPUs (Intel Xeon).", "r²SCAN+rVV10 single point (8 atoms, 288 k-points): 18 s on 16 vCPUs (AMD EPYC).", "Together these used 25 vCPU-minutes."]}}